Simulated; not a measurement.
{"formula": "BaSn3", "space_group": "P6_3/mmc", "property": "phonon-limited electrical resistivity", "method": {"name": "Harmonic phonons and their coupling to the electrons by linear response in PBEsol, with spin–orbit coupling, and then the Boltzmann equation, whose result our own script scales to the converged plasma energy", "program": "dft", "known_error": "In our tests on 16 heavy metals it gave 0.6 to 1.3 times the measured resistivities, and typically 0.85 times."}, "notes": ["The mesh of phonons stands for a supercell 14 Å wide. The electrons' smearing of 0.4 eV, with which the phonons were calculated, can hide a weak charge-density wave. For the sums over the Fermi surface, the phonons and their coupling were interpolated onto a much denser mesh.", "The resistivity that is given without an axis is the inverse of the conductivity's mean over directions, the mean free path is a mean too, and the plasma energy a root mean square.", "In our tests on 19 superconductors, which were without spin–orbit coupling, λ in PBEsol missed the value inferred from experiment by a factor of 1.4 on average.", "It's in PBEsol since we don't run r²SCAN's linear response with spin–orbit coupling.", "The remaining notes are on the crystal's structure and ground state.", "r²SCAN puts grey tin, the reference for Sn, about 0.1 eV per atom too far below white tin, the metal (against the real difference in Mehl et al., arXiv:2010.07168). So a metal's formation energy can be about 0.1 eV too high for each Sn atom, as our fit to measured intermetallics also finds, with a wide scatter. That changes its energy above the hull only where elemental Sn is a competing phase."], "caution": "Some of these results are doubtful; see the notes after them.", "structure": {"cell": {"a": 7.424, "c": 5.415}, "sites": [["Ba", "2c", "1/3", "2/3", 0.25], ["Sn", "6h", 0.8617, 0.7234, 0.25]], "relaxed_in": "r²SCAN", "starting_structure": "a measured one from the Crystallography Open Database"}, "values": {"resistivity_300K_microohm_cm": 35, "resistivity_by_axis_300K_microohm_cm": {"a": 86, "c": 16}, "resistivity_rise_300K_percent_per_K": 0.34, "resistivity_77K_microohm_cm": 7.7, "resistivity_of_8nm_wire_along_best_of_three_axes_300K_microohm_cm": 19, "current_weighted_mean_free_path_300K_nm": 6.1, "drude_lifetime_300K_fs": 6.1, "electronic_thermal_conductivity_by_wiedemann_franz_300K_W_per_m_K": 21, "plasma_energy_eV": 4.8, "plasma_energy_by_axis_eV": {"a": 2.8, "c": 7.4}, "root_mean_square_fermi_speed_1e6_m_per_s": 0.83, "states_of_both_spins_at_fermi_level_per_eV_per_atom": 0.39, "electron_phonon_coupling_lambda": 0.58, "transport_electron_phonon_coupling": 0.68, "phonon_energy_below_which_half_of_the_transport_coupling_lies_meV": 8.3, "phonon_energy_below_which_half_of_the_resistivity_at_77K_lies_meV": 8.0}, "measured": ["Measured: resistivity 200 μΩ cm (single crystal, 300 K, four-probe)."], "ground_state": {"method": "r²SCAN", "program": "dft", "energy_above_hull_meV_per_atom": 28, "magnetic_order": "none"}, "notes_on_the_results": {"notes": ["The values aren't for the structure given, but for the one to which it relaxes again in PBEsol without spin–orbit coupling, where its volume is 5.8% smaller.", "In μΩ cm, the resistivity is 1207 times the transport coupling, λ_tr, over the square of the plasma energy in eV, times 0.99 for how fully 300 K excites the phonons, and times 1.00 for the rest: the current favours the states that scatter least, and the bands change within kT of the Fermi level. The rise with temperature and the value at 77 K are by Ziman's formula, which at 77 K lay 10 to 80% above the full Boltzmann equation in our tests.", "The wire is a square one along c, the best of three directions at right angles, whose walls scatter every electron diffusely. Wires in other directions may differ: in our two tests on cubic metals, they gave up to 7% more in NiAl, and about twice as much in ReO₃.", "The mean free path isn't scaled to the converged plasma energy, and its convergence with the mesh for the Fermi surface wasn't checked. With an eighth of the points on the mesh for the Fermi surface, the resistivity comes out 3% lower, and changes by up to 5% along single directions, and the wire's differs by 4%. The full mesh's density of states is within 3% of the converged one. The phonons' own mesh wasn't refined. At q = (0, 0, 0.5) and q = (0.5, 0, 0.5) in the reciprocal axes of the cell that is given, where a distortion would double the primitive cell, the phonons are merely interpolated, so an instability there could be missed.", "The remaining notes are on the crystal's structure and ground state.", "Learned potentials relaxed some other structures of this formula and put them higher, and DFT didn't calculate them, so one may still be lower."]}, "run_times": {"this_property": ["PBEsol single point, 2 runs (8 atoms): 7 s (45 k-points) and 11 s (441 k-points) on 4 vCPUs (Intel Xeon).", "PBEsol relaxation (8 atoms, 175 k-points, 6 steps): 20 s on 16 vCPUs (Intel Xeon).", "PBEsol relaxation (8 atoms, 441 k-points, 4 steps): 3 s on one H100 GPU.", "PBEsol+SOC DFPT electron–phonon coupling with its ground state, Boltzmann resistivity and Eliashberg equations (8 atoms, 96 k-points, 12-point q-mesh, 2,592-point fine k- and q-mesh): 15 min on 60 vCPUs (AMD EPYC).", "Together these used 15 vCPU-hours and 3 s of an H100."]}}